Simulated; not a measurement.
{"formula": "KTcO4", "space_group": "I4_1/a", "property": "point defect", "of": {"defect": "Sr on K's site"}, "method": {"name": "HSE06 supercell at one k-point, with the atoms held where r²SCAN left them after a search in PBEsol, and corrected for its size", "program": "VASP 6.6.1, with our DFT code for the band gap and the permittivities, and pydefect 0.10.1 for the correction"}, "notes": ["Charges from +1 to −1 were calculated, in a supercell of 60 atoms whose images lie 10.9 Å apart. There, at one mean-value k-point, away from Γ, VASP relaxed ten defect structures with PBEsol, and then, with r²SCAN, the best at each charge that the defect held. A relaxation stops, often at its first step in the second functional, once it is predicted to gain under 4 meV more in the first or 8 meV in the second, and that gain is counted. One that runs out of steps may have up to 50 meV left. The size correction (after Kumagai and Oba) uses a static permittivity of 4.8 to 5.6 by axis.", "Only the nearest neighbours are listed, so longer bonds may be left out.", "The remaining notes are on the crystal's structure and ground state.", "The gap in r²SCAN is typically 20 to 30% too narrow, by our tests."], "caution": "Some of these results are doubtful; see the notes after them.", "values": {"host_band_gap_eV": 4.77, "stable_charges": [1, 0], "further_charges_may_be_stable": true, "transition_levels": [{"charges": "+1/0", "above_valence_band_eV": null, "below_conduction_band_eV": null}]}, "structure": {"origin_choice": 2, "cell": {"a": 5.657, "c": 12.62}, "sites": [["K", "4a", 0, 0.25, 0.125], ["Tc", "4b", 0, 0.25, 0.625], ["O", "16f", 0.1198, 0.0314, 0.7024]], "relaxed_in": "r²SCAN", "starting_structure": "a calculated one from the Materials Project"}, "ground_state": {"method": "r²SCAN", "program": "our DFT code", "energy_above_hull_meV_per_atom": 0, "magnetic_order": "none"}, "notes_on_the_results": {"notes": ["VASP then ran HSE06 on two of the defect's structures and on the perfect cell, with the atoms held. Those are the states that were stable in r²SCAN or might become so, and the hybrid hasn't tested any other charge. The valence-band top is the perfect cell's highest level, moved by r²SCAN's step from its k-point to the true top, and the gap of 4.8 eV is HSE06's by our DFT code.", "As the Fermi level rises through the gap, the defect's charge goes from +1 to 0. (+1/0) isn't settled: at a charge of 0, the study in r²SCAN, with self-interaction taken out, traps its electron, and the hybrid binds it less than that study does, and by under 0.6 eV if at all, on a structure from that study. It isn't known whether the defect can turn negative.", "Counting from the valence-band top, the study from r²SCAN's energies, in the same gap, has (+1/0) at 3.31 eV. That study's energy at a charge of 0 isn't plain r²SCAN's, whose self-interaction tends to spread a carrier. The trapped electron's energy is taken from its orbital, as calculated in the same structure without that carrier.", "At a charge of +1, it has 8 O at 2.61 to 2.63 Å, where K had 8 O at 2.78 to 2.85 Å.", "With self-interaction taken out, the study in r²SCAN traps an electron 1.46 eV from the conduction-band bottom, at a charge of 0. Methods can differ by half an eV or more on such a carrier, even on one structure.", "At a charge of −1 the extra electrons spread widely from each of the search's usual starting structures that settled in PBEsol, whose conduction band lies too low. So four distorted starting structures were relaxed again at a k-point where that band lies 0.12 eV higher. None gave a settled structure with those electrons localised in the gap. A DX centre isn't ruled out.", "These further numbers aren't settled. A state at a charge of 0 isn't counted, since a carrier is bound less than in r²SCAN with its self-interaction taken out. If it is counted, then by HSE06's own states, at +1 and 0, (+1/0) lies 0.35 eV below the conduction-band bottom. The energy of so spread an electron depends on the cell. At its one k-point, the perfect crystal's lowest empty level lies 0.08 eV above the conduction-band bottom, and the electron gains up to 0.13 eV by exchange with itself.", "No starting structure put a second electron into the first one's distortion, so a state with two may lie lower than any here, which would deepen its level or add one.", "HSE06 often makes so wide a gap too narrow, by a few tenths of an eV or, in the widest, by over 2 eV, so levels may lie further from one edge or both than is given, and one just inside the true gap may be missed.", "The remaining notes are on the crystal's structure and ground state.", "Learned potentials relaxed some other structures of this formula and put them higher, and DFT didn't calculate them, so one may still be lower."], "on_the_method": {"known_error": "Twenty donors' levels were 0.13 eV from measured ones on average, but the eight deeper than 0.1 eV were 0.3 off and the worst 1.2."}}, "run_times": {"this_property": ["Our DFT code, r²SCAN single point (12 atoms, 4×4×4 k-mesh): 7 s on 4 vCPUs (AMD EPYC).", "Our DFT code, HSE06 single point (12 atoms, 32 k-points): 39 s on 16 vCPUs (AMD EPYC).", "Our DFT code, r²SCAN single point with band energies (12 atoms, 5×5×5 k-mesh, bands at 4 k-points): 7 s on 4 vCPUs (AMD EPYC).", "Our DFT code, r²SCAN DFPT Γ-point phonons, permittivity and Born charges with their ground state (12 atoms, 4×4×4 k-mesh, further k-points of its own for the field's response): 20 s on 16 vCPUs (AMD EPYC).", "pydefect, finite-size charge corrections, 17 runs: 2 to 3 s each on 4 vCPUs, summing to 39 s.", "Its runs, timed or not, include those on the perfect crystal, and the semilocal search for the defect's structures."]}}